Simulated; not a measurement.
{"reaction": "Mo(NtBu)2Et2 → Mo(NtBu)2Et + Et", "what": "Loss of Et from bis(tert-butylimido)diethylmolybdenum as a radical, in the gas", "ligands": {"NtBu": "tert-butylimido", "Et": "ethyl"}, "about": "Each species is calculated as one uncharged molecule in vacuum, in its lowest form found, whatever its form in a real solid, liquid or vapour. Molecules are chosen to fill series, and some have never been made.", "series": ["Loss of X from Mo(NtBu)2X2 as a radical, in the gas"], "method": {"program": "The DFT code, in Gaussian basis sets, with all electrons and scalar relativity (X2C).", "structures": "Shapes, conformers and spins were searched with the learned potential OrbMol-v2. The lowest few of each spin were then relaxed in PBE0-D3(BJ), which also gave the harmonic vibrations. That used x2c-TZVPPall on C and H, and the energies' basis on other atoms.", "energies": "Single points on those structures, each with a search for lower electronic states, in x2c-TZVPPall (quadruple zeta from K on) with added diffuse functions, and with no counterpoise correction. Open shells are unrestricted, and so is a singlet where that lowers it. Each species has the spin that is lowest in ωB97M-V, which is the main method. ωB97M(2) is a double hybrid. Its second-order term can fail badly for a partly filled d shell, above all in the first row.", "thermal_terms": "An ideal gas at 1 bar, of rigid rotors with PBE0-D3(BJ)'s unscaled harmonic vibrations. The entropy of modes under about 100 cm⁻¹ is damped by Grimme's formula. Only one conformer counts, so entropies and free energies of floppy molecules are rough. All the methods share these terms, and the spin–orbit shift.", "charges_and_bond_orders": "Intrinsic charges and spin populations come from the DFT code's own form of intrinsic atomic orbitals, and bond orders are Wiberg–Mayer indices in similar orbitals.", "spin_orbit_coupling": "Its shift is that of self-consistent two-component PBE0, in a triple-zeta basis with spin–orbit core potentials on heavy atoms. A light degenerate radical has its first-order lowering instead, and a free F, Cl or Br atom has its hydride's shift plus that lowering (an atom's from the DFT code's built-in PBE atom)."}, "check_against_measurements": "On 30 measured transition metals' bond enthalpies (nearly all to F, Cl or methyl, and none of them to Zr or Hf), ωB97M-V is off by a mean of 18 kJ/mol (4.8%), and passes the marks that were set beforehand. Its changes between like molecules are 23% off, and 47 of the 49 clear ones have the right sign. The other methods' mean errors are PBE0-D3(BJ) 3.7%, r²SCAN-D4 6.2%, ωB97M(2) 5.3%, CCSD(T) 3.8% on 25. CCSD(T)'s leaves out 1 case with a free Cu atom or opposed spins, withheld by a rule made after this check showed that such values can be far off.", "check_of_the_search": "Of 139 random reactions that were searched again, with 2.5 times the effort and other random starts, 0 of 263 species and 2 of 32 saddles came out over 4 kJ/mol lower. The largest fall in a barrier was 41 kJ/mol (13%). The reaction enthalpies moved by a mean of 0.1 kJ/mol (0.04%). That leaves out 1 whose repeat hadn't ended.", "products_less_reactants": {"enthalpy_at_298_K_kJ_per_mol": {"ωB97M-V": 256.6, "PBE0-D3(BJ)": 255.5, "r²SCAN-D4": 246.9, "ωB97M(2)": 266.7}, "agreement": "The 4 values agree on its sign. They span 20 kJ/mol, or 8% of ωB97M-V's.", "its_parts_kJ_per_mol": {"ωB97M-V electronic energy": 269.6, "spin–orbit shift": 0.1, "PBE0-D3(BJ) zero-point energy": -15.0, "heating to 298 K": 2.0}, "PBE0-D3(BJ)_entropy_at_298_K_J_per_mol_K": 194, "ωB97M-V_Gibbs_energy_at_1_bar_kJ_per_mol": {"298 K": 199, "500 K": 158, "700 K": 117}, "D3(BJ)_dispersion's_part_of_PBE0's_value_kJ_per_mol": 20.2}, "the_broken_bond_in_PBE0-D3(BJ)": {"ligand": "Et", "distances_Å": {"Mo–C": 2.124}, "bond_order": 0.8, "relaxed_force_constant_N_per_m": 201, "ligand's_intrinsic_charge_e": -0.3, "ligand's_Bader_charge_e": -0.37, "electronic_energy_to_part_the_unrelaxed_fragments_kJ_per_mol": 316, "their_relaxation_afterwards_kJ_per_mol": {"the rest": -17, "the ligand": -30}}, "ceilings_on_the_rate": {"method": "A rough ceiling, as no path was searched: the equilibrium constant, times the rate at which the two products would rejoin if every collision of hard spheres 5 Å across did so, and at most kT/h. A barrier to rejoining, a change of spin or the need to line up makes the real rate lower, perhaps by powers of ten. It's the forward rate alone, in the high-pressure limit, so a small molecule at a reactor's pressure can be far slower, and a surface far faster. The rates aren't checked against measurements, and an error of 10 kJ/mol changes one 8-fold at 300 °C. The methods share their entropies, whose error can be tenfold too, and isn't in the spread.", "200 °C": {"log10_of_the_rate_per_s": {"ωB97M-V": -8.2, "PBE0-D3(BJ)": -8.0, "r²SCAN-D4": -7.1, "ωB97M(2)": -9.3}, "spread_across_methods_in_powers_of_ten": 2.2, "in_ωB97M-V": {"set_by": "the products' parting", "ΔH_kJ_per_mol": 256, "log10_of_the_prefactor_of_exp(−ΔH/RT)_per_s": 20.1}}, "300 °C": {"log10_of_the_rate_per_s": {"ωB97M-V": -3.2, "PBE0-D3(BJ)": -3.1, "r²SCAN-D4": -2.3, "ωB97M(2)": -4.1}, "spread_across_methods_in_powers_of_ten": 1.8, "in_ωB97M-V": {"set_by": "the products' parting", "ΔH_kJ_per_mol": 255, "log10_of_the_prefactor_of_exp(−ΔH/RT)_per_s": 20.0}}, "400 °C": {"log10_of_the_rate_per_s": {"ωB97M-V": 0.3, "PBE0-D3(BJ)": 0.3, "r²SCAN-D4": 1.0, "ωB97M(2)": -0.5}, "spread_across_methods_in_powers_of_ten": 1.5, "in_ωB97M-V": {"set_by": "the products' parting", "ΔH_kJ_per_mol": 254, "log10_of_the_prefactor_of_exp(−ΔH/RT)_per_s": 19.9}}}, "species": [{"species": "Mo(NtBu)2Et2", "name": "bis(tert-butylimido)diethylmolybdenum", "formula": "C12H28MoN2", "spin": "singlet", "starts_relaxed": {"by the learned potential": 52, "by DFT, until clearly higher": 2}, "in_PBE0-D3(BJ)": {"bonds_to_the_centre": [{"ligand": "NtBu", "count": 2, "distances_Å": {"Mo–N": 1.729}, "bond_order": 1.89, "relaxed_force_constant_N_per_m": 675, "ligand's_intrinsic_charge_e": -0.35}, {"ligand": "Et", "count": 2, "distances_Å": {"Mo–C": 2.124}, "bond_order": 0.8, "relaxed_force_constant_N_per_m": 201, "ligand's_intrinsic_charge_e": -0.3}], "angles_degrees": {"C–Mo–C": [116], "C–Mo–N": [106, 108], "N–Mo–N": [114]}, "centre's_charge_e": {"intrinsic": 1.29, "Bader": 2.07}, "dipole_moment_D": 0.69, "highest_filled_level_eV": -6.31, "orbital_gap_eV": 5.08, "zero_point_energy_kJ_per_mol": 1001.7, "entropy_at_298_K_J_per_mol_K": 638, "strongest_harmonic_infrared_bands_[cm⁻¹,km/mol]": [[1246, 67], [1278, 347], [1330, 163], [3050, 159], [3135, 252]], "atoms_Å": "Mo 0.000 0.000 0.000; C 2.586 -0.028 -2.819; C 2.737 -0.548 -1.391; C 2.812 -2.072 -1.384; C 3.997 0.038 -0.752; N 1.612 -0.113 -0.615; H 2.520 1.061 -2.820; H 3.443 -0.326 -3.428; H 1.679 -0.425 -3.275; H 2.884 -2.444 -0.361; H 1.921 -2.500 -1.843; H 3.686 -2.416 -1.942; H 3.942 1.127 -0.736; H 4.101 -0.316 0.275; H 4.884 -0.258 -1.316; C -3.115 -2.171 -1.462; C -1.588 -2.218 -1.511; C -1.088 -3.544 -0.939; C -1.109 -2.045 -2.950; N -1.091 -1.143 -0.702; H -3.464 -2.275 -0.433; H -3.542 -2.979 -2.059; H -3.478 -1.219 -1.852; H -1.470 -4.383 -1.524; H -1.421 -3.659 0.094; H 0.002 -3.577 -0.951; H -1.509 -2.838 -3.586; H -0.021 -2.080 -2.997; H -1.438 -1.082 -3.345; C 0.125 2.932 0.318; C -0.684 1.944 -0.514; H 0.158 2.657 1.379; H 1.158 2.989 -0.029; H -0.297 3.942 0.281; H -1.749 1.979 -0.256; H -0.603 2.154 -1.582; C -1.298 -0.100 2.648; C 0.067 -0.458 2.073; H -1.294 -0.098 3.743; H -1.631 0.900 2.346; H -2.064 -0.805 2.319; H 0.328 -1.499 2.269; H 0.861 0.163 2.505"}}, {"species": "Mo(NtBu)2Et", "name": "bis(tert-butylimido)(ethyl)molybdenum", "formula": "C10H23MoN2", "spin": "doublet", "⟨S²⟩_in_ωB97M-V": 0.758, "starts_relaxed": {"by the learned potential": 40, "by DFT, until clearly higher": 2}, "in_PBE0-D3(BJ)": {"bonds_to_the_centre": [{"ligand": "NtBu", "count": 2, "distances_Å": {"Mo–N": 1.737}, "bond_order": 1.88, "relaxed_force_constant_N_per_m": 659, "ligand's_intrinsic_charge_e": -0.4}, {"ligand": "Et", "count": 1, "distances_Å": {"Mo–C": 2.124}, "bond_order": 0.75, "relaxed_force_constant_N_per_m": 216, "ligand's_intrinsic_charge_e": -0.27}], "angles_degrees": {"C–Mo–N": [111], "N–Mo–N": [116]}, "centre's_charge_e": {"intrinsic": 1.06, "Bader": 1.77}, "centre's_intrinsic_spin_population": 1.04, "dipole_moment_D": 1.01, "highest_filled_level_eV": -5.29, "orbital_gap_eV": 3.53, "zero_point_energy_kJ_per_mol": 830.9, "entropy_at_298_K_J_per_mol_K": 577, "strongest_harmonic_infrared_bands_[cm⁻¹,km/mol]": [[1268, 389], [1322, 129], [3048, 170], [3130, 162], [3136, 124]], "atoms_Å": "Mo 0.000 0.000 0.000; C -1.741 -3.298 -1.002; C -2.130 -1.861 -1.347; C -3.599 -1.618 -1.006; C -1.885 -1.591 -2.830; N -1.331 -0.960 -0.568; H -0.687 -3.469 -1.228; H -1.896 -3.487 0.061; H -2.342 -4.007 -1.574; H -3.774 -1.788 0.058; H -3.876 -0.589 -1.239; H -4.244 -2.290 -1.577; H -2.132 -0.556 -3.072; H -0.836 -1.758 -3.076; H -2.498 -2.252 -3.448; C 2.375 -2.186 -1.962; C 2.483 -0.673 -1.785; C 2.219 0.033 -3.114; C 3.869 -0.304 -1.260; N 1.509 -0.230 -0.830; H 2.533 -2.691 -1.008; H 1.384 -2.454 -2.330; H 3.120 -2.545 -2.676; H 2.278 1.115 -2.986; H 1.221 -0.213 -3.480; H 2.953 -0.272 -3.863; H 4.643 -0.618 -1.965; H 3.945 0.775 -1.118; H 4.053 -0.790 -0.301; C -0.345 1.925 1.562; C -0.527 2.056 0.069; H -0.038 0.865 1.894; H -1.254 2.085 2.140; H 0.465 2.528 1.970; H 0.180 2.728 -0.407; H -1.545 2.276 -0.236"}}, {"species": "Et", "name": "ethyl radical", "formula": "C2H5", "smiles": "[CH2]C", "spin": "doublet", "⟨S²⟩_in_ωB97M-V": 0.753}], "run_times": ["search over shapes, conformers and spins, with the learned potential OrbMol-v2, 3 runs (7 to 43 atoms): 14 to 777 s each on 4 vCPUs (AMD EPYC, Intel Xeon).", "PBE0-D3(BJ) relaxations and vibrations, in the DFT code, 2 runs (36 to 43 atoms): 628 to 743 s each on 16 vCPUs (AMD EPYC).", "single points in four functionals, with PBE0's charges and bond orders, in the DFT code, 2 runs (36 to 43 atoms): 210 to 276 s each on 16 vCPUs (AMD EPYC).", "PBE0-D3(BJ) relaxations and vibrations, in the DFT code (7 atoms): 20 s on 4 vCPUs (AMD EPYC).", "single points in four functionals, with PBE0's charges and bond orders, in the DFT code (7 atoms): 19 s on 4 vCPUs (AMD EPYC).", "PBE0 single points without and with spin–orbit coupling, in the DFT code, 2 runs (36 to 43 atoms): 47 to 130 s each on 16 vCPUs (AMD EPYC).", "PBE0 single points without and with spin–orbit coupling, in the DFT code (7 atoms): 6 s on 4 vCPUs (AMD EPYC).", "PBE0-D3(BJ) single points of the two unrelaxed fragments, in the DFT code (36 atoms): 20 s on 16 vCPUs (AMD EPYC)."]}